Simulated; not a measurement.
{"formula": "CdZn7Se8", "space_group": "F-43m", "property": "electric field gradients and quadrupole couplings", "method": {"name": "r²SCAN", "program": "dft", "known_error": "In our tests on 74 crystals, 83 quadrupole couplings of various elements lay typically 10% from the measured ones, and within 25% four times in five, though small ones can be far off."}, "notes": ["The gradients are for atoms at rest. Vzz is the tensor's principal value of largest size. A coupling is the size of eQVzz/h, for the isotope's tabulated quadrupole moment Q (Stone, IAEA, INDC(NDS)-0833, 2021). A site's number counts its element's sites in the structure's order.", "The remaining notes are on the crystal's structure and ground state.", "The gap in r²SCAN is typically 20 to 30% too narrow, by our tests."], "values": {"sites": {"Cd": {"Vzz_1e21_V_per_m2": 0.0}, "Zn1": {"Vzz_1e21_V_per_m2": 0.0}, "Zn2": {"Vzz_1e21_V_per_m2": -0.69, "asymmetry": 0.47, "Vzz_axis": "along ⟨100⟩", "isotope": "67Zn", "quadrupole_coupling_size_MHz": 2.05, "highest_NQR_line_MHz": 0.591}, "Se1": {"Vzz_1e21_V_per_m2": 0.21, "asymmetry": 0.0}, "Se2": {"Vzz_1e21_V_per_m2": -3.6, "asymmetry": 0.0}}}, "structure": {"cell": {"a": 11.452}, "sites": [["Cd", "4a", 0, 0, 0], ["Zn", "4b", 0.5, 0.5, 0.5], ["Zn", "24g", 0.0007, 0.25, 0.25], ["Se", "16e", 0.3749, 0.3749, 0.3749], ["Se", "16e", 0.8692, 0.8692, 0.8692]], "relaxed_in": "r²SCAN", "starting_structure": "an ordered model of a disordered alloy, made by putting other elements into a structure from the Materials Project or the Crystallography Open Database and relaxing it with the learned potential PET-OMat"}, "ground_state": {"method": "r²SCAN", "program": "dft", "energy_above_hull_meV_per_atom": 12, "magnetic_order": "none"}, "run_times": {"this_property": ["r²SCAN single point with electric field gradients (16 atoms, 5×5×5 k-mesh): 18 s on 4 vCPUs (AMD EPYC)."]}}